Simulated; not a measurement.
{"fragment": "HCO", "formula": "CHO", "covered_by": "Cl*, 6 in the cell, or 5.6 a nm²", "face": "Rh(211)", "about": "Part of a network of reactions for the thermal atomic layer deposition of Rh on itself. The slab was cut from the crystal at rev-vdW-DF2's lattice (a = 3.811 Å), and is 8.4 Å thick, with its lowest 50% of atoms held. It has (111) terraces three atoms wide, between (100) steps. In rev-vdW-DF2's tests of this slab with Cl, CO and an adatom, a finer k-mesh than the energies' moved an energy of adsorption by up to 0.02 eV (1.3%), a wider cell (where the site was the same) by 0.006 eV (0.4%), and more held layers by 0.03 eV (1.7%), where the percentages are of those energies' mean size. The clean slab has no moment in rev-vdW-DF2, but r²SCAN+rVV10 has a magnetic state that is 2 meV an atom lower, which isn't used.", "method": "Plane-wave PAW DFT in our DFT code. rev-vdW-DF2 made the structures and vibrations, from starts that learned potentials proposed, and r²SCAN+rVV10, optB88-vdW and RPBE are single points on those structures. optB88-vdW is close kin to rev-vdW-DF2, so their agreement shows little. RPBE has no dispersion, so it binds large fragments too weakly, to the slab and to each other. A star marks what is adsorbed. Energies are electronic, with no zero-point energy unless they say so. PET-MAD ran with D3 dispersion. The slab is Rh72, with its lowest 36 atoms held, in a cell of 1.07 nm² by 25 Å, with a dipole correction. Its k-mesh is 2×2 shifted for structures and 3×3 for energies, which are extrapolated from a Gaussian smearing of 0.2 eV. Each energy had a search for lower electronic states. rev-vdW-DF2's also tested for a magnet, and the other methods have spin only where it found one. In a bond or a structure the slab's atoms are marked (s) and the layer's (l), and z is from the slab's highest atom under the layer alone. Atoms count as bonded within 1.22 times the sum of their covalent radii plus 0.1 Å, and hollows of different stacking aren't told apart. Wavenumbers are with the slab held still, so by the reduced mass the stretch of a bond to one of its atoms is too low, by up to about half where that atom is much the lighter. The layer is held still too, so the stretch of a heavy atom's bond to one of its light atoms can be several times too low. The layer's copies are spectators, and whatever the equation names is added to them. Every structure has that same count, which stay whole on the slab but are arranged anew, and its energy is taken against the layer alone, as its own search arranged it, which needn't be the lowest way. What is added can squeeze the spectators into the rest of a small cell, which can cost more than on a wide face at this coverage. Only a metal atom that is added, bare or in a complex, may bond to spectators, and not if one of its ligands is their like. Any other bond to one counts as another species, and so as another step. Whether such a layer would form, or last at a process's temperature, isn't tested here.", "the_layer_alone_in_rev-vdW-DF2": {"copies_by_their_bonds": {"Cl to 3 Rh": 3, "Cl to 2 Rh": 3}}, "known_errors": ["Against 9 binding energies of H, O and small molecules on Ru, Rh and Ir, derived from measurements, the mean absolute error was 0.33 eV (29% of the mean size) in rev-vdW-DF2, 0.49 (43%) in r²SCAN+rVV10, 0.33 (29%) in optB88-vdW and 0.29 (25%) in RPBE. In rev-vdW-DF2, all of them were too strong. RPBE's error is mostly that of NH₃ and two alkanes, which it binds too weakly or not at all. In rev-vdW-DF2, 7 differences between them of over 0.2 eV (0.61 on average) were 25% off, and 100% had the right sign. So rev-vdW-DF2 missed our pass mark (0.2 eV and 25%, with differences under 50% off and 85% right in sign). Trends between faces are barely tested. No measured case had a halogen, a precursor or a large ligand, or was on Mo or a compound.", "That check is of clean faces. Among spectators only two values were checked, water's binding among O on Ru and CO's barrier to burning among O on Rh (with 0.44 of a layer, against the measured 0.5), and the mean absolute error was 0.18 eV (20% of the mean size) in rev-vdW-DF2, 0.33 (37%) in r²SCAN+rVV10, 0.18 (21%) in optB88-vdW and 0.27 (30%) in RPBE. These are too few for a pass.", "A lower arrangement may exist. A fragment that is no step's reactant has seldom had such a start.", "Of 161 random states and tops on covered faces, a search twice as long from another seed found one lower by over 0.1 eV for 29 (18%), by 1.12 eV at most, and only a higher one for 25. It found one for 1 of the 2 that had none.", "In 14 random cases with no spin in the narrower cells, VASP's r²SCAN+rVV10 gave the saddles' heights over their two ends within 0.008 eV of this program's on average (1.0% of their mean size), and 0.04 eV at worst."], "search": "The learned potential PET-MAD relaxed 68 starts, and then 32 changes to the lowest. Some were set aside, as it bonded to a spectator (12 starts); it broke up (4 starts). Another learned potential relaxed the lowest again. DFT relaxed 5 of the proposed structures.", "reaction": "CH4(g) + H2O(g) → HCO* + 2.5 H2(g)", "its_energy_eV": {"covered": {"rev-vdW-DF2": 1.61, "r²SCAN+rVV10": 1.74, "optB88-vdW": 1.53, "RPBE": 2.34, "range": "0.81 eV, 45% of their mean size (0.21 eV without RPBE)", "signs": "agree"}, "clean": {"rev-vdW-DF2": 1.01, "r²SCAN+rVV10": 0.96, "optB88-vdW": 1.05, "RPBE": 1.9}}, "rise_from_the_clean_face_eV": {"rev-vdW-DF2": 0.6, "r²SCAN+rVV10": 0.78, "optB88-vdW": 0.48, "RPBE": 0.45, "range": "0.33 eV, 57% of their mean size (0.30 eV without RPBE)", "signs": "agree"}, "in_rev-vdW-DF2": {"bonded": "C to 2 Rh; O to 1 Rh", "bonded_on_the_clean_face": "C to 3 Rh; O to 2 Rh", "bonds_to_the_slab_Å": {"C1–Rh(s)": [2.07, 2.07], "O3–Rh(s)": [2.09]}, "own_bonds_Å": {"C1–H2": 1.11, "C1–O3": 1.29}, "bader_charge_e": -0.31, "bader_charges_e": {"C1": 0.55, "H2": 0.1, "O3": -0.97}, "work_function_eV": {"the_layer_alone": 5.68, "with_it": 5.71}, "wavenumbers_cm-1": "183 217 310 348 540 765 1155 1257 2912", "to_the_nearest_spectators_Å": ["C1–Cl(l) 3.28", "C1–Cl(l) 3.28", "O3–Cl(l) 3.97"], "structure_Å": "C1 0.00 0.00 1.41; H2 0.28 0.34 2.43; O3 -0.81 -0.99 1.34; Rh(s) 1.54 -0.21 0.05; Rh(s) -0.51 1.46 0.05; Rh(s) -0.93 -1.14 -0.74; Cl(l) 3.25 -0.36 1.68; Cl(l) -1.00 3.11 1.68; Cl(l) -3.30 -4.05 1.80"}, "run_times": ["a search for a fragment's layers with the learned potential PET-MAD (90 atoms): 3,252 s on 16 vCPUs (AMD EPYC).", "anneals by molecular dynamics, and relaxations with a learned potential, and not DFT (78 atoms): 102 s on one shared H100.", "relaxations with a learned potential, and not DFT, 2 runs (78 to 81 atoms): 1 s each on one shared H100.", "rev-vdW-DF2 relaxation of a slab in our DFT code, 9 runs (78 to 81 atoms): 85 to 142 s each on 16 vCPUs (AMD EPYC, Intel Xeon).", "rev-vdW-DF2 single point on a slab in our DFT code, with a search for lower electronic states, 3 runs (78 to 81 atoms): 26 to 355 s each on 16 vCPUs (AMD EPYC).", "a search for a fragment's poses with the learned potential PET-MAD (75 atoms): 302 s on 16 vCPUs (Intel Xeon).", "a search for a fragment's poses among spectators with the learned potential PET-MAD (81 atoms): 421 s on 16 vCPUs (Intel Xeon).", "r²SCAN+rVV10 single point on a slab in our DFT code, with a search for lower electronic states, 2 runs (78 to 81 atoms): 249 to 597 s each on 16 vCPUs (AMD EPYC, Intel Xeon).", "optB88-vdW single point on a slab in our DFT code, with a search for lower electronic states, 2 runs (78 to 81 atoms): 74 to 89 s each on 16 vCPUs (AMD EPYC, Intel Xeon).", "RPBE single point on a slab in our DFT code, with a search for lower electronic states, 2 runs (78 to 81 atoms): 60 to 76 s each on 16 vCPUs (AMD EPYC, Intel Xeon).", "rev-vdW-DF2 force constants of an adsorbate by finite differences in our DFT code (81 atoms): 461 s on 16 vCPUs (Intel Xeon)."]}